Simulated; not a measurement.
{"formula": "GdNi2O4", "space_group": "C2/c", "property": "relaxed structure and formation energy", "method": {"name": "r²SCAN+U (U = 2.4 eV on Ni)", "program": "dft", "known_error": "On oxides and halides with a U in our tests, it missed measured formation enthalpies by 0.03 eV per atom and volumes by 1% on average. Its competing phases and elements may have used any of our builds. Put on one zero, their energies agreed within 0.13 meV per atom in nine of ten, but about one magnetic run in fifty ended in another state."}, "notes": ["A learned potential took the relaxation's first steps, and DFT finished it. No distortion of lower symmetry was looked for, except any that an order of spins or orbitals brings, so the crystal may be unstable against one.", "The hull is built from a list of measured and predicted phases of these elements, in the same method. Most of those were relaxed by a learned potential and then loosely by DFT, which in a few left the potential's cell as it was.", "The energies of the metals with a U, and of O₂, F₂ and Cl₂, each have a shift that is fitted to measured formation enthalpies.", "A label such as Ni1 counts that element's sites, in the structure's order.", "The formation energy is relative to ferromagnetic hcp Gd, Ni's fitted energy and O₂'s fitted energy.", "In our tests on oxides, the gap in r²SCAN with a U missed measured ones by 0.5 eV on average, and was about as often too wide as too narrow.", "r²SCAN+U can choose the wrong magnetic order, or give one to a crystal that really has none.", "With a U, an order of the d orbitals can distort a crystal far more than it really does."], "caution": "Some of these results are doubtful; see the notes after them.", "structure": {"cell": {"a": 7.392, "b": 9.71, "c": 5.692, "beta": 130.28}, "sites": [["Gd", "4e", 0, 0.372, 0.25], ["Ni", "4a", 0, 0, 0], ["Ni", "4c", 0.25, 0.25, 0], ["O", "8f", 0.109, 0.1813, 0.5893], ["O", "8f", 0.2043, 0.4356, 0.7901]], "relaxed_in": "r²SCAN+U (U = 2.4 eV on Ni)", "before_relaxation": {"source": "a guess, made by putting other elements into another crystal's structure, and relaxing or resizing it with learned potentials", "space_group": "I4_1/a", "origin_choice": 2, "cell": {"a": 5.627, "c": 9.503}, "sites": [["Gd", "4a", 0, 0.25, 0.125], ["Ni", "8d", 0, 0, 0.5], ["O", "16f", 0.144, 0.0346, 0.3248]]}}, "values": {"formation_energy_eV_per_atom": -1.983, "energy_above_hull_meV_per_atom": 118, "band_gap_eV": 1.26, "gap_is_direct": false, "least_direct_gap_eV": 1.33, "density_g_per_cm3": 7.22, "volume_Å3_per_atom": 11.13, "magnetic_order": "antiferromagnetic", "kind_of_order_is_decided_in_this_method": true, "net_moment_μB_per_formula_unit": 0.0, "dimensions_of_bonding": 3, "is_polar": false, "nearest_neighbours_Å": {"Ni–O": 1.79, "Gd–O": 2.32}, "neighbours": {"Gd": "8 O at 2.32 to 2.47 Å", "Ni1": "4 O (2 at 1.79 and 2 at 1.86 Å) [NiO₄ square]", "Ni2": "6 O (2 at 1.96, 2 at 2.07 and 2 at 2.45 Å)", "O1": "3 Ni (1 at 1.86, 1 at 1.96 and 1 at 2.45 Å, the nearest two 117° apart) and 2 Gd at 2.41 and 2.46 Å", "O2": "2 Ni at 1.79 and 2.07 Å (104° apart) and 2 Gd at 2.32 and 2.47 Å"}, "shortest_distances_of_other_pairs_Å": {"Ni–Ni": 2.85, "Gd–Ni": 3.2, "Gd–Gd": 3.71}, "lowest_mixture_of_other_formulas": [{"formula": "GdNiO3", "space_group": "Pnma", "share_of_atoms": 0.714, "formation_energy_eV_per_atom": -2.448, "structure_is_from": "the Materials Project"}, {"formula": "NiO", "space_group": "Fm-3m", "share_of_atoms": 0.286, "formation_energy_eV_per_atom": -1.234, "structure_is_from": "the Materials Project"}], "energy_above_that_mixture_meV_per_atom": 118}, "notes_on_the_results": {"notes": ["The crystal's relaxation began in space group I4_1/a with 14 atoms in the primitive cell, and didn't keep that symmetry.", "Through its 8 O, Gd shares edges with 4 Gd and 6 Ni, and corners with 8 Ni. Through its 4 O, Ni1 shares edges with 2 Gd and 2 Ni, and corners with 4 Gd and 2 Ni (Ni–O–Ni 117°). Through its 6 O, Ni2 shares edges with 4 Gd and 4 Ni, and corners with 4 Gd and 2 Ni (Ni–O–Ni 117°).", "No other structure of this formula was found to lie lower.", "Occupations of the d shells' natural orbitals, out of 1 for each spin, with U = 2.4 eV on Ni: Ni1, majority 1.00 × 3, 0.96, 0.62 and minority 1.00 × 2, 0.96, 0.44, 0.21; Ni2, majority 1.00 × 3, 0.99, 0.98 and minority 0.99 × 3, 0.21, 0.10.", "The electrons with a U may settle in several states, and this is the lowest that a search found in this cell. The orbitals with a U have less symmetry than the starting structure, and the atoms were free to follow.", "The band gap is indirect, from a point near k = (0.45, 0.77, −0.22) to a point near k = (0.67, 0.39, −0.5). The least direct gap lies at a point near k = (0.09, 0.71, −0.14). Here k is in the reciprocal axes of the conventional cell."]}, "run_times": {"relaxation_and_ground_state": ["The learned potential PET-OMat, first guess at the structure, which DFT may not use (14 atoms): 11 s on 4 vCPUs (AMD EPYC).", "r²SCAN+U single point, 11 runs (14 atoms, spin-polarised): from 15 s to 2.1 min (both of those: 4×4×4 k-mesh) on 4 vCPUs (AMD EPYC), summing to 8.2 min.", "r²SCAN+U single point, 47 runs (spin-polarised): from 15 s (14 atoms, 150 k-points, light settings) to 2.0 min (14 atoms, 6×6×6 k-mesh, light settings) on 16 vCPUs (AMD EPYC), summing to 26 min.", "r²SCAN+U search for the lowest filling of the orbitals, 4 runs (14 atoms, spin-polarised, light settings): from 51 s (16 k-points) to 4.9 min (3×3×3 k-mesh) on 4 vCPUs (AMD EPYC), summing to 14 min.", "r²SCAN+U relaxation, 10 runs (spin-polarised): from 16 s (14 atoms, 4×4×4 k-mesh, 2 steps) to 3.0 min (14 atoms, 280 k-points, 18 steps) on 16 vCPUs (AMD EPYC), summing to 14 min.", "r²SCAN+U single point with band energies, 3 runs (14 atoms, 288 k-points, spin-polarised): from 45 s (bands at 45 k-points) to 64 s (bands at 122 k-points) on 16 vCPUs (AMD EPYC), summing to 2.9 min.", "Together these used 13 vCPU-hours."]}}